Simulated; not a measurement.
{"formula": "CsHgIBr2", "space_group": "P2_1/m", "property": "relaxed structure and formation energy", "method": {"name": "r²SCAN+rVV10", "program": "dft"}, "notes": ["A learned potential took the relaxation's first steps, and DFT finished it. No distortion of lower symmetry was looked for, except any that an order of spins or orbitals brings, so the crystal may be unstable against one.", "The values with spin–orbit coupling rest on a further run, with no atom moved. All the others leave it out.", "The hull is built from a list of measured and predicted phases of these elements, in the same method. Most of those were relaxed by a learned potential and then loosely by DFT, which in a few left the potential's cell as it was.", "A label such as Br1 counts that element's sites, in the structure's order.", "Our list of phases has no other structure of this formula, so none was compared.", "The gap of a halide in r²SCAN+rVV10 is typically 25 to 35% too narrow, by our tests.", "With spin–orbit coupling a gap in r²SCAN+rVV10 is usually too narrow, so it needn't be nearer the real one than the gap without."], "caution": "Some of these results are doubtful; see the notes after them.", "structure": {"cell": {"a": 7.879, "b": 6.153, "c": 7.676, "beta": 92.01}, "sites": [["Cs", "2e", 0.2204, 0.25, 0.2405], ["Hg", "2e", 0.4248, 0.25, 0.7529], ["I", "2e", 0.0862, 0.25, 0.733], ["Br", "2e", 0.6462, 0.25, 0.0161], ["Br", "2e", 0.643, 0.25, 0.5032]], "relaxed_in": "r²SCAN+rVV10", "before_relaxation": {"source": "a calculated one from the Alexandria database", "space_group": "P2_1/m", "cell": {"a": 8.176, "b": 6.803, "c": 8.66, "beta": 103.21}, "sites": [["Cs", "2e", 0.2001, 0.25, 0.3082], ["Hg", "2e", 0.4136, 0.25, 0.8418], ["I", "2e", 0.07, 0.25, 0.7502], ["Br", "2e", 0.5783, 0.25, 0.1403], ["Br", "2e", 0.6023, 0.25, 0.6335]]}}, "values": {"formation_energy_eV_per_atom": -1.096, "energy_above_hull_meV_per_atom": 13, "cohesive_energy_eV_per_atom": 2.28, "band_gap_eV": 2.49, "gap_is_direct": true, "least_direct_gap_eV": 2.49, "density_g_per_cm3": 5.54, "volume_Å3_per_atom": 37.19, "magnetic_order": "none", "formation_energy_with_spin_orbit_eV_per_atom": -1.094, "band_gap_with_spin_orbit_eV": 2.35, "least_direct_gap_with_spin_orbit_eV": 2.35, "dimensions_of_bonding": 3, "is_polar": false, "nearest_neighbours_Å": {"Hg–Br": 2.62, "Hg–I": 2.67, "Cs–Br": 3.79}, "neighbours": {"Cs": "6 Br (2 at 3.79, 3 at 3.82 and 1 at 3.83 Å) and 4 I (2 at 3.92, 1 at 3.96 and 1 at 4.00 Å)", "Hg": "2 Br at 2.62 Å and 1 I at 2.67 Å [distorted HgBr₂I trigonal plane]", "I": "1 Hg at 2.67 Å and 4 Cs (2 at 3.92, 1 at 3.96 and 1 at 4.00 Å)", "Br1": "1 Hg at 2.62 Å and 3 Cs at 3.82 Å", "Br2": "1 Hg at 2.62 Å and 3 Cs (2 at 3.79 and 1 at 3.83 Å)"}, "lowest_mixture_of_other_formulas": [{"formula": "CsHgBr3", "space_group": "C2/c", "share_of_atoms": 0.5, "formation_energy_eV_per_atom": -1.186, "structure_is_from": "the Materials Project"}, {"formula": "Cs2HgI2Br2", "space_group": "P2_1/m", "share_of_atoms": 0.35, "formation_energy_eV_per_atom": -1.333, "structure_is_from": "our own calculations"}, {"formula": "HgI2", "space_group": "Cmc2_1", "share_of_atoms": 0.15, "formation_energy_eV_per_atom": -0.332, "structure_is_from": "the Materials Project"}], "energy_above_that_mixture_meV_per_atom": 13}, "notes_on_the_results": {"notes": ["The crystal's relaxation moved far from the starting structure.", "The formation energy is relative to bcc Cs, solid Hg, solid I₂ and solid Br₂.", "No moments survive from a start with parallel spins.", "The band gap is direct, at Γ."], "on_the_method": {"known_error": "On compounds with a large volume per atom in our tests, it missed measured formation enthalpies by 0.06 eV per atom and volumes by 1.7% on average. Its competing phases and elements may have used any of our builds. Put on one zero, their energies agreed within 0.13 meV per atom in nine of ten, but about one magnetic run in fifty ended in another state."}}, "run_times": {"relaxation_and_ground_state": ["The learned potential PET-MAD, first guess at the structure, which DFT may not use (10 atoms): 12 s on 4 vCPUs (Intel Xeon).", "r²SCAN+rVV10 single point, 2 runs (10 atoms): 8 s (16 k-points) and 17 s (24 k-points, spin-polarised) on 4 vCPUs (Intel Xeon).", "r²SCAN+rVV10 relaxation, 3 runs (10 atoms): from 5 s (32 k-points, 2 steps) to 13 s (24 k-points, 12 steps) on 16 vCPUs (Intel Xeon), summing to 28 s.", "r²SCAN+rVV10 single point with band energies (10 atoms, 32 k-points, bands at 72 k-points): 7 s on 16 vCPUs (AMD EPYC).", "r²SCAN+rVV10 single point with band energies (10 atoms, 32 k-points, bands at 5 k-points): 10 s on 4 vCPUs (Intel Xeon).", "r²SCAN+rVV10+SOC single point with band energies, 2 runs (10 atoms, 16 k-points): 8 s (with a search for the band edges over many further k-points) and 12 s (bands at 11 k-points) on 16 vCPUs.", "Together these used 18 vCPU-minutes."]}}